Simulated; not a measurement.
{"formula": "Sr3Al2Si4", "space_group": "C2/m", "property": "optical response and colour of a metal", "method": {"name": "r²SCAN", "program": "dft", "known_error": "In our tests on 21 metals, its reflectance near 633 nm missed the measured one by 4 percentage points in the median, but by 19 to 28 in copper, TiN and AuAl₂, and in an earlier test by 38 in VN."}, "notes": ["The spectrum is that of independent particles, without local fields or spin–orbit coupling. The free electrons' damping isn't calculated, but taken as 0.1 eV. The transitions between bands are smeared by 0.1 eV, and their lifetimes, which would smooth peaks and dips, are left out.", "A reflectance is a flat surface's at normal incidence, and the colour is that of its mirror reflection in daylight. They and ε are means over polarisations. The film is free-standing and has that mean ε, and the sunlight is AM1.5G. The sphere is far smaller than the wavelength, and a value for a range is a mean over photon energy. The dip is the lowest clear local minimum from 390 to 750 nm, and its place is only rough.", "The lowest plasmon is taken as the first energy at which ε₁ rises through zero with an ε₂ under 2, or under 5 if that zero is sharp. The strongest peak of energy loss can lie far higher. Over 8 eV ε₁ often grazes zero, so the plasmon can be many eV wide, and another zero could have counted. Its energy hasn't been tested against measurement."], "structure": {"cell": {"a": 11.898, "b": 4.24, "c": 8.622, "beta": 94.03}, "sites": [["Sr", "2a", 0, 0, 0], ["Sr", "4i", 0.3339, 0, 0.3295], ["Al", "4i", 0.3898, 0, 0.7237], ["Si", "4i", 0.0587, 0, 0.3935], ["Si", "4i", 0.281, 0, 0.9535]], "relaxed_in": "r²SCAN", "starting_structure": "a calculated one from the Alexandria database"}, "values": {"unscreened_plasma_energy_of_free_electrons_eV": 3.81, "least_unscreened_plasma_energy_over_polarisations_eV": 2.45, "polarisation_of_plasmon_and_onset": "in the direction in which the crystal conducts best", "lowest_plasmon_eV": 13.03, "interband_onset_eV": null, "reflectance_percent": {"450 nm": 39, "550 nm": 29, "633 nm": 28, "650 nm": 29}, "permittivity_at_633_nm": {"ε1": 3.1, "ε2": 6.1}, "dip_in_reflectance": {"wavelength_nm": 580, "reflectance_percent": 27}, "interband_ε2": {"0.5 eV": 28, "0.75 eV": 32, "1 eV": 23, "1.25 eV": 11, "1.5 eV": 7.7, "2 eV": 5.9, "3 eV": 11, "5 eV": 6.9}, "colour_CIELAB": {"L*": 62, "a*": 1, "b*": -11, "C*": 11}, "sunlight_absorbed_by_an_opaque_piece_percent": 53, "daylight_through_a_10_nm_film_percent": 50, "width_of_hyperbolic_range_eV": 0.0, "absorption_of_a_small_sphere_in_water_um2_per_um3": {"400 to 700 nm": 15, "700 to 1350 nm": 13}, "mean_interband_ε2_from_800_to_2500_nm": 21}, "ground_state": {"method": "r²SCAN", "program": "dft", "energy_above_hull_meV_per_atom": 22, "magnetic_order": "none"}, "notes_on_the_results": {"notes": ["The free electrons' plasma energy is 3.81 eV (4.8 along b, 3.8 at 28° from c and 2.5 at 32° from a). The plasmon is given for light polarised in the direction in which the crystal conducts best. That polarisation's ε₁ first rises through zero at 1.77 eV, but with an ε₂ of 6.8 that is too damped to count as a plasmon. The lowest zero that is sharp, or has little loss, is the plasmon at 13.03 eV.", "Up to 8 eV, the mean ε₂ of the transitions between bands has a local peak of 14 at 3.2 eV. For light polarised in the direction in which the crystal conducts best, the ε₂ of the transitions between bands is already over 1 at 0.3 eV, the lowest energy that is looked at, so no onset is given. A clear window, in which it stays under 1 just above the plasmon, is looked for only where the plasmon lies under 5 eV.", "At 633 nm, depending on the polarisation, the reflectance runs from 27 to 31%, a contrast of 4 points.", "Between 0.5 and 5 eV, a small sphere of it in water absorbs with its most prominent peak at 1.65 eV, where its cross-section for each volume is 22 μm² per μm³ and ε is −2.4 + 7.2i for the polarisation that absorbs most. By 5 eV that cross-section has risen further, to 67. The sphere's plasmon needs ε₁ near −3.5 and a small ε₂.", "From 3.32 eV to 6.05 eV, ε₁ is negative for one polarisation and positive for another, and that is the widest of several such stretches. But to count as hyperbolic it has to be larger in size than ε₂ in both, and no such range is 0.05 eV wide. Within that stretch it comes nearest at 4.18 eV, where ε is −6.6 + 13i at 33° from c and 4.2 + 8.2i at 37° from a.", "The remaining notes are on the crystal's structure and ground state.", "Another structure of this formula, one built by analogy with a form of Sr₃Al₂Ge₄, in space group C2/m too but with its atoms arranged differently, lies 11 meV per atom below the crystal."]}, "run_times": {"this_property": ["r²SCAN single point with independent-particle optics (9 atoms, 288 k-points, 144-point k-mesh for the optics, 103 bands, k·p interpolation between the k-points): 80 s on 4 vCPUs (AMD EPYC)."]}}